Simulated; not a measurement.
{"formula": "BiCrI6", "space_group": "C2", "property": "Bader charges", "method": {"name": "r²SCAN+U+rVV10 (U = 1 eV on Cr), with Bader's analysis of the density", "program": "our DFT code", "known_error": "In our tests on over 100 crystals, our DFT code's and VASP's mean charges of an element differed by 0.01 e in the median, and by about 0.3 e at most, in perchlorates, where our DFT code's match a calculation with all the electrons."}, "notes": ["A Bader charge is not an oxidation state: in a salt it's usually smaller, and in an alloy it also counts how the atoms share the space.", "Our own script averages the atoms' charges, and gives any maximum of the density on a bond between two like atoms of a non-metal or metalloid to those atoms.", "The values leave out spin–orbit coupling.", "The remaining notes are on the crystal's structure and ground state.", "In our tests on five chlorides and bromides, the gap in r²SCAN with a U was up to 1.5 eV too narrow.", "With spin–orbit coupling a gap in r²SCAN+U+rVV10 is usually too narrow, so it needn't be nearer the real one than the gap without.", "r²SCAN+U+rVV10 can choose the wrong magnetic order, or give one to a crystal that really has none."], "structure": {"cell": {"a": 7.299, "b": 12.67, "c": 7.187, "beta": 109.39}, "sites": [["Bi", "2a", 0, 0, 0], ["Cr", "2a", 0, 0.6671, 0], ["I", "4c", 0.2343, 0.817, 0.2489], ["I", "4c", 0.2266, 0.6705, 0.7603], ["I", "4c", 0.2272, 0.5143, 0.2459]], "relaxed_in": "r²SCAN+U+rVV10 (U = 1 eV on Cr)", "starting_structure": "a calculated one from the Open Quantum Materials Database"}, "values": {"mean_charges_e": {"Bi": 1.18, "Cr": 1.26, "I": -0.41}, "mean_basin_volumes_Å3": {"Bi": 24.2, "Cr": 11.8, "I": 46.1}}, "ground_state": {"method": "r²SCAN+U+rVV10", "program": "our DFT code", "energy_above_hull_meV_per_atom": 24, "magnetic_order": "ferromagnetic"}, "run_times": {"this_property": ["Our DFT code, r²SCAN+U+rVV10 single point with Bader charges (8 atoms, 192 k-points, spin-polarised): 1.7 min on 16 vCPUs (Intel Xeon)."]}}